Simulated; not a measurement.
{"material": "amorphous Al₁O₀.₆N₀.₆ on monolayer MoTe₂", "family": "amorphous insulators on monolayer channels", "design": {"channel": "MoTe2", "host": "Al", "guest": "Al", "share": 0.5, "nitrogen": 0.5}, "what": "one periodic stack of amorphous Al₁O₀.₆N₀.₆ and monolayer MoTe₂, with two interfaces", "formula": "Al84Mo12H8N52O52Te24", "method": "A stack is periodic, with one perfect trigonal prismatic sheet of 12 formula units between the two faces of a film of the insulator. The film was melted and quenched alone by the learned potential PET-MAD, with every mass set to 25 u, and four hydrogens on each face, which extra anions balance (two H₂O in an oxide). Restraints kept it within 21 Å, the anions apart, and each hydrogen on an anion near its face. That potential, with D3's dispersion, laid the sheet on the film and set the stack's height. Then r²SCAN+rVV10 relaxed its atoms for up to about eight steps at Γ, and r²SCAN at one other k-point lined up the sheet and the film's middle by the potentials at their atoms. The insulator's edges are medians over 6 cells of the glass alone, which PET-MAD quenched and r²SCAN relaxed. They are from PBE0 with 1/ε∞ of exact exchange, in one snapshot of PET-MAD's zero-point and 300 K vibrations. The sheet is cut from the 2H crystal, as r²SCAN+rVV10 relaxes that. Its edges are the free sheet's in HSE06, each moved as spin–orbit coupling moves r²SCAN's. The code is our DFT code, but for the crystal, the spin–orbit shifts and the glass's ε∞, which are VASP's.", "check_against_measurements": {"summary": "This method failed its check, against 20 barriers for holes by photoemission on MoS₂ and WS₂ of one or more layers. A change of insulator was 1.31 eV off (root mean square), where 0.5 was allowed and predicting no change gives 1.28. The values were 1.0 eV off, and the worst, one each of TiO₂ and ZnO, 2.5 eV. Three changes of channel on silica were 0.95 eV off, against 0.57. Six conduction edges by internal photoemission were from 0.4 eV too low to 1.4 eV too high. These figures are from before hydrogen was tethered to the anions in the melt. The channel's gap, which the barrier for electrons subtracts, is unchecked, as are the density, the permittivity and the bonds.", "properties": {}}, "caveats": ["The barriers rest on the dipoles of the film's faces, which the potential and the assumed amount of hydrogen set, and the standard errors leave that out. The potential feels no long-range field, and nothing keeps a film unpolarised. So a stack's barriers are for the film's middle, between faces whose own can differ by 2 eV. An insulator that is grown on a sheet may meet it quite differently, and its screening of the sheet's gap isn't included.", "A stack has a gap if r²SCAN gives it over 0.3 eV at its one k-point. The others are averaged in, and the mean is unsound if they are the majority.", "By our own rule, a cell is partly crystallised if its cations' strongest Bragg peak is over half a perfect crystal's. Glassy ones have 0.15 to 0.4 of it, and some lie between.", "The hybrid's gaps of these glasses can miss those of real films by about 2 eV either way. Silica's is 9.9 eV against a measured 8.9 (Afanas'ev and Stesmans, 2000).", "The quick quench leaves defects in some films, such as molecules of water, or silicon with under four anions."], "this_stack": {"electron_barrier_ev": 0.966, "hole_barrier_ev": 2.357, "r2scan_gap_at_one_k_point_ev": 1.147}, "mean_of_all_stacks": {"electron_barrier_ev": 1.166, "hole_barrier_ev": 2.157, "percent_with_a_gap": 100.0}, "partly_crystallised": false, "strongest_bragg_peak_of_the_cations": 0.119, "closest_pair_across_without_hydrogen": {"atoms": "Te–Al", "angstrom": 3.0}, "hydrogens_on_no_anion": 0, "oxygens_with_two_or_more_hydrogens": 0, "quench_ps": 13.8, "structure_from_learned_potential": {"lattice_angstrom": [[12.271, 0.0, 0.0], [-6.135, 10.627, 0.0], [0.0, 0.0, 26.865]], "sites_fractional": [["Mo", 0.1358, 0.647, 0.0627], ["Te", 0.7992, 0.3106, 0.9981], ["Te", 0.803, 0.3126, 0.131], ["Mo", 0.3035, 0.978, 0.0662], ["Te", 0.9669, 0.645, 0.9966], ["Te", 0.9691, 0.6439, 0.1309], ["Mo", 0.1347, 0.1455, 0.0655], ["Te", 0.8031, 0.813, 0.9967], ["Te", 0.7992, 0.8137, 0.1302], ["Mo", 0.3002, 0.4781, 0.0618], ["Te", 0.9708, 0.1462, 0.9966], ["Te", 0.9675, 0.1468, 0.1312], ["Mo", 0.4685, 0.8129, 0.0626], ["Te", 0.133, 0.4787, 0.9956], ["Te", 0.1356, 0.48, 0.1288], ["Mo", 0.4679, 0.3126, 0.0644], ["Te", 0.1359, 0.9757, 0.0014], ["Te", 0.1328, 0.9756, 0.1326], ["Mo", 0.6343, 0.6465, 0.063], ["Te", 0.3001, 0.3087, 0.9969], ["Te", 0.3017, 0.3149, 0.131], ["Mo", 0.8026, 0.9807, 0.0631], ["Te", 0.468, 0.6456, 0.9955], ["Te", 0.4645, 0.6446, 0.1286], ["Mo", 0.6344, 0.1448, 0.0649], ["Te", 0.3026, 0.8147, 0.9965], ["Te", 0.3026, 0.8095, 0.131], ["Mo", 0.802, 0.4792, 0.0641], ["Te", 0.4676, 0.1446, 0.9982], ["Te", 0.4694, 0.1474, 0.1321], ["Mo", 0.9656, 0.8093, 0.065], ["Te", 0.6348, 0.478, 0.9969], ["Te", 0.6356, 0.4805, 0.1305], ["Mo", 0.9684, 0.3122, 0.0634], ["Te", 0.6361, 0.9809, 0.9961], ["Te", 0.6352, 0.9775, 0.1305], ["O", 0.8826, 0.7486, 0.668], ["Al", 0.4775, 0.5004, 0.8422], ["N", 0.9556, 0.5718, 0.6377], ["O", 0.3977, 0.3543, 0.3795], ["O", 0.7196, 0.2879, 0.4998], ["O", 0.8391, 0.8065, 0.4099], ["Al", 0.792, 0.1782, 0.6067], ["O", 0.0943, 0.384, 0.631], ["N", 0.8081, 0.922, 0.8432], ["Al", 0.1297, 0.072, 0.3153], ["Al", 0.5252, 0.3869, 0.5901], ["Al", 0.2287, 0.5361, 0.7953], ["Al", 0.1797, 0.2848, 0.4782], ["O", 0.0614, 0.2166, 0.4319], ["Al", 0.3115, 0.898, 0.5274], ["O", 0.491, 0.2497, 0.7544], ["Al", 0.9777, 0.0632, 0.5526], ["Al", 0.5988, 0.3483, 0.7056], ["Al", 0.8586, 0.5058, 0.5756], ["O", 0.567, 0.5745, 0.3243], ["O", 0.4392, 0.6955, 0.3091], ["Al", 0.8533, 0.0557, 0.702], ["N", 0.0061, 0.6496, 0.7345], ["Al", 0.5352, 0.9734, 0.5607], ["Al", 0.1004, 0.888, 0.5802], ["O", 0.2769, 0.8906, 0.8676], ["Al", 0.4731, 0.2855, 0.8177], ["N", 0.1079, 0.2041, 0.3182], ["Al", 0.3138, 0.7161, 0.73], ["N", 0.8509, 0.0687, 0.3842], ["Al", 0.4057, 0.4878, 0.4115], ["N", 0.4303, 0.0441, 0.6845], ["O", 0.6198, 0.1138, 0.5987], ["Al", 0.4172, 0.5471, 0.6264], ["N", 0.0781, 0.1557, 0.8084], ["Al", 0.7451, 0.7572, 0.2587], ["O", 0.8706, 0.2357, 0.4694], ["O", 0.2929, 0.5328, 0.398], ["Al", 0.6954, 0.9745, 0.852], ["Al", 0.7055, 0.5706, 0.3436], ["Al", 0.1436, 0.5636, 0.4967], ["O", 0.7968, 0.1421, 0.6693], ["Al", 0.8538, 0.9251, 0.3625], ["Al", 0.9502, 0.7128, 0.7903], ["O", 0.0757, 0.7431, 0.2646], ["Al", 0.4725, 0.9811, 0.4358], ["O", 0.3088, 0.5797, 0.5914], ["N", 0.5353, 0.6743, 0.4102], ["O", 0.302, 0.1148, 0.8143], ["N", 0.1521, 0.6013, 0.3255], ["O", 0.2675, 0.1874, 0.4579], ["Al", 0.3714, 0.8662, 0.8272], ["N", 0.3678, 0.8096, 0.4086], ["Al", 0.9646, 0.7919, 0.3727], ["Al", 0.6989, 0.0582, 0.3594], ["N", 0.7328, 0.885, 0.6873], ["N", 0.5918, 0.471, 0.8085], ["Al", 0.4645, 0.5846, 0.2732], ["Al", 0.7876, 0.2424, 0.7263], ["O", 0.5736, 0.6664, 0.8595], ["N", 0.4837, 0.5112, 0.5745], ["O", 0.476, 0.8459, 0.7248], ["Al", 0.0142, 0.2159, 0.3666], ["Al", 0.8857, 0.3485, 0.5176], ["O", 0.0036, 0.9438, 0.348], ["Al", 0.6812, 0.1968, 0.8184], ["N", 0.9844, 0.0112, 0.7048], ["N", 0.3152, 0.7102, 0.7994], ["O", 0.3538, 0.5264, 0.823], ["O", 0.2689, 0.1008, 0.3494], ["O", 0.6742, 0.7042, 0.4973], ["N", 0.1067, 0.3986, 0.2499], ["N", 0.3747, 0.8707, 0.5913], ["Al", 0.5737, 0.7809, 0.7126], ["O", 0.2308, 0.1438, 0.6206], ["Al", 0.7321, 0.8556, 0.5288], ["O", 0.5302, 0.871, 0.8396], ["N", 0.1297, 0.8155, 0.3798], ["N", 0.879, 0.4535, 0.2795], ["N", 0.3537, 0.4277, 0.4764], ["Al", 0.2214, 0.192, 0.8452], ["Al", 0.3944, 0.6843, 0.4332], ["Al", 0.3154, 0.9163, 0.6464], ["O", 0.9023, 0.374, 0.8943], ["O", 0.1202, 0.2836, 0.7276], ["N", 0.7295, 0.7611, 0.5862], ["N", 0.5921, 0.6718, 0.2285], ["N", 0.8711, 0.6511, 0.3369], ["O", 0.5739, 0.903, 0.3489], ["Al", 0.3598, 0.1892, 0.4056], ["N", 0.437, 0.2608, 0.5442], ["Al", 0.2786, 0.964, 0.3617], ["O", 0.001, 0.9585, 0.5977], ["N", 0.8144, 0.7363, 0.7709], ["Al", 0.1218, 0.0204, 0.6633], ["O", 0.3856, 0.9736, 0.7777], ["Al", 0.1969, 0.3344, 0.2776], ["N", 0.7176, 0.1797, 0.3155], ["Al", 0.0367, 0.5073, 0.7411], ["N", 0.8591, 0.3423, 0.5871], ["Al", 0.552, 0.1717, 0.6455], ["N", 0.6951, 0.5138, 0.7078], ["Al", 0.6542, 0.5888, 0.7559], ["N", 0.1367, 0.4124, 0.5189], ["O", 0.3719, 0.3298, 0.8532], ["O", 0.6355, 0.9049, 0.5693], ["Al", 0.8537, 0.8411, 0.7128], ["Al", 0.3602, 0.7274, 0.6192], ["O", 0.6433, 0.1068, 0.7614], ["Al", 0.5977, 0.3152, 0.5126], ["O", 0.1188, 0.58, 0.4319], ["Al", 0.6872, 0.6909, 0.433], ["O", 0.9245, 0.161, 0.5832], ["O", 0.3294, 0.6421, 0.4942], ["N", 0.62, 0.391, 0.332], ["N", 0.6889, 0.4723, 0.558], ["Al", 0.1876, 0.4084, 0.6856], ["O", 0.3261, 0.4043, 0.664], ["N", 0.1499, 0.884, 0.646], ["Al", 0.9001, 0.1085, 0.4522], ["Al", 0.9076, 0.6247, 0.275], ["N", 0.1401, 0.1968, 0.5408], ["N", 0.889, 0.5712, 0.8366], ["Al", 0.1574, 0.7449, 0.3186], ["Al", 0.033, 0.8526, 0.2419], ["Al", 0.407, 0.8108, 0.3389], ["O", 0.6811, 0.5521, 0.4112], ["N", 0.057, 0.4284, 0.8012], ["O", 0.233, 0.99, 0.5457], ["Al", 0.9814, 0.9904, 0.8394], ["O", 0.2561, 0.7509, 0.6726], ["N", 0.5266, 0.3011, 0.4493], ["N", 0.5759, 0.6954, 0.7666], ["Al", 0.9268, 0.4325, 0.8344], ["Al", 0.7363, 0.2329, 0.441], ["Al", 0.47, 0.3975, 0.3191], ["Al", 0.2648, 0.1512, 0.5552], ["Al", 0.7127, 0.7649, 0.8172], ["Al", 0.6379, 0.3911, 0.4026], ["Al", 0.0196, 0.6856, 0.5141], ["N", 0.181, 0.7619, 0.4958], ["Al", 0.1961, 0.9627, 0.8487], ["N", 0.8702, 0.7324, 0.2349], ["Al", 0.8784, 0.7879, 0.6043], ["Al", 0.3337, 0.2535, 0.6653], ["O", 0.3192, 0.8805, 0.316], ["N", 0.491, 0.7108, 0.6517], ["Al", 0.6506, 0.8223, 0.624], ["N", 0.961, 0.7424, 0.5607], ["O", 0.7562, 0.3456, 0.3957], ["Al", 0.9686, 0.4234, 0.6384], ["Al", 0.7412, 0.3363, 0.3255], ["Al", 0.3555, 0.0941, 0.7466], ["Al", 0.504, 0.9988, 0.7335], ["Al", 0.1471, 0.5131, 0.3793], ["N", 0.965, 0.522, 0.518], ["Al", 0.4689, 0.703, 0.8178], ["O", 0.6791, 0.2678, 0.6865], ["Al", 0.1959, 0.7502, 0.4269], ["Al", 0.8565, 0.5923, 0.689], ["Al", 0.6479, 0.6068, 0.5515], ["Al", 0.0347, 0.4526, 0.296], ["N", 0.1257, 0.0479, 0.8836], ["N", 0.2098, 0.5441, 0.723], ["O", 0.9372, 0.3813, 0.7021], ["Al", 0.5847, 0.7564, 0.3451], ["Al", 0.72, 0.433, 0.8204], ["Al", 0.1134, 0.1372, 0.7423], ["N", 0.8638, 0.992, 0.5023], ["Al", 0.0864, 0.7192, 0.6708], ["N", 0.4963, 0.2961, 0.6485], ["N", 0.5948, 0.267, 0.8509], ["O", 0.0461, 0.8743, 0.8161], ["O", 0.6342, 0.0837, 0.4169], ["N", 0.7397, 0.8269, 0.3166], ["O", 0.7283, 0.1236, 0.8616], ["N", 0.7943, 0.3471, 0.7879], ["Al", 0.4067, 0.3157, 0.4842], ["O", 0.1287, 0.0035, 0.2583], ["N", 0.3666, 0.4129, 0.2735], ["Al", 0.3271, 0.5155, 0.5284], ["N", 0.2441, 0.1303, 0.7142], ["N", 0.47, 0.9829, 0.5023], ["Al", 0.0822, 0.3036, 0.5719], ["Al", 0.021, 0.2637, 0.7817], ["O", 0.3888, 0.0515, 0.4082], ["O", 0.8747, 0.1599, 0.7548], ["O", 0.0243, 0.3657, 0.3561], ["H", 0.1616, 0.4747, 0.2283], ["H", 0.7218, 0.1566, 0.2795], ["H", 0.5948, 0.6109, 0.2036], ["H", 0.8534, 0.405, 0.2465], ["H", 0.5858, 0.2514, 0.8882], ["H", 0.8965, 0.6032, 0.8724], ["H", 0.8574, 0.2839, 0.8952], ["H", 0.1178, 0.043, 0.9211]]}, "structure_after_r2scan": {"lattice_angstrom": [[12.271, 0.0, 0.0], [-6.135, 10.627, 0.0], [0.0, 0.0, 26.865]], "sites_fractional": [["Mo", 0.084, 0.5658, 0.0593], ["Te", 0.7488, 0.228, 0.9939], ["Te", 0.7514, 0.2286, 0.1278], ["Mo", 0.2577, 0.896, 0.0615], ["Te", 0.9164, 0.5622, 0.9924], ["Te", 0.9186, 0.5614, 0.1287], ["Mo", 0.0841, 0.0652, 0.0614], ["Te", 0.752, 0.7282, 0.9922], ["Te", 0.7507, 0.7294, 0.1262], ["Mo", 0.2531, 0.396, 0.0598], ["Te", 0.9201, 0.0631, 0.9924], ["Te", 0.9163, 0.0619, 0.1283], ["Mo", 0.4161, 0.7259, 0.0592], ["Te", 0.0842, 0.3956, 0.9935], ["Te", 0.0831, 0.3957, 0.125], ["Mo", 0.4152, 0.2249, 0.0614], ["Te", 0.0845, 0.892, 0.9975], ["Te", 0.0843, 0.8934, 0.1267], ["Mo", 0.5828, 0.5653, 0.0595], ["Te", 0.2526, 0.2296, 0.9946], ["Te", 0.2512, 0.2306, 0.1287], ["Mo", 0.7551, 0.8964, 0.0592], ["Te", 0.4167, 0.5612, 0.9916], ["Te", 0.4151, 0.5615, 0.1271], ["Mo", 0.583, 0.0641, 0.0607], ["Te", 0.2521, 0.7303, 0.9923], ["Te", 0.2526, 0.7267, 0.1277], ["Mo", 0.7549, 0.3967, 0.0606], ["Te", 0.4176, 0.0624, 0.993], ["Te", 0.4194, 0.0626, 0.1295], ["Mo", 0.9129, 0.7227, 0.0612], ["Te", 0.584, 0.3947, 0.9949], ["Te", 0.5848, 0.3972, 0.1266], ["Mo", 0.9149, 0.2255, 0.0598], ["Te", 0.586, 0.8974, 0.9934], ["Te", 0.5849, 0.8942, 0.126], ["O", 0.893, 0.7627, 0.6698], ["Al", 0.4862, 0.5117, 0.8442], ["N", 0.9661, 0.586, 0.638], ["O", 0.4071, 0.3743, 0.3815], ["O", 0.7367, 0.3066, 0.5007], ["O", 0.8462, 0.8251, 0.4093], ["Al", 0.8029, 0.1943, 0.607], ["O", 0.1052, 0.3967, 0.6332], ["N", 0.817, 0.9325, 0.8451], ["Al", 0.1381, 0.0889, 0.3136], ["Al", 0.5432, 0.4012, 0.5929], ["Al", 0.238, 0.5478, 0.7965], ["Al", 0.1917, 0.2784, 0.4743], ["O", 0.0708, 0.2259, 0.4307], ["Al", 0.3201, 0.9148, 0.5268], ["O", 0.4996, 0.2625, 0.756], ["Al", 0.9886, 0.0797, 0.5532], ["Al", 0.6092, 0.3596, 0.7073], ["Al", 0.8692, 0.5156, 0.5753], ["O", 0.5748, 0.5948, 0.3258], ["O", 0.4461, 0.7132, 0.3101], ["Al", 0.8626, 0.0692, 0.7029], ["N", 0.0162, 0.6634, 0.7352], ["Al", 0.5443, 0.9878, 0.5602], ["Al", 0.1129, 0.9072, 0.5814], ["O", 0.2857, 0.8996, 0.8686], ["Al", 0.4814, 0.2969, 0.8196], ["N", 0.1142, 0.2202, 0.3166], ["Al", 0.3228, 0.7281, 0.7305], ["N", 0.8588, 0.0861, 0.3836], ["Al", 0.4108, 0.5055, 0.4135], ["N", 0.4403, 0.0555, 0.6856], ["O", 0.63, 0.1278, 0.5994], ["Al", 0.4298, 0.5599, 0.626], ["N", 0.0875, 0.1672, 0.8109], ["Al", 0.7497, 0.7743, 0.2578], ["O", 0.8848, 0.2523, 0.4685], ["O", 0.2998, 0.5517, 0.3991], ["Al", 0.7036, 0.9839, 0.8547], ["Al", 0.7158, 0.5921, 0.3441], ["Al", 0.1423, 0.5904, 0.4959], ["O", 0.8079, 0.1562, 0.6697], ["Al", 0.8615, 0.943, 0.3612], ["Al", 0.9596, 0.7249, 0.7913], ["O", 0.0831, 0.7599, 0.2627], ["Al", 0.4837, 0.001, 0.4353], ["O", 0.3226, 0.5912, 0.589], ["N", 0.5417, 0.692, 0.4128], ["O", 0.3108, 0.1262, 0.8159], ["N", 0.1612, 0.6215, 0.3255], ["O", 0.2835, 0.2026, 0.4585], ["Al", 0.3813, 0.8769, 0.8283], ["N", 0.375, 0.8297, 0.4082], ["Al", 0.9742, 0.812, 0.3718], ["Al", 0.707, 0.0762, 0.3593], ["N", 0.7422, 0.8978, 0.6883], ["N", 0.6005, 0.4826, 0.8101], ["Al", 0.4701, 0.6024, 0.2734], ["Al", 0.798, 0.2554, 0.7279], ["O", 0.5825, 0.6776, 0.8605], ["N", 0.5109, 0.5274, 0.5808], ["O", 0.485, 0.8575, 0.7259], ["Al", 0.0214, 0.2321, 0.3652], ["Al", 0.9157, 0.3714, 0.517], ["O", 0.0122, 0.9634, 0.3478], ["Al", 0.6901, 0.2072, 0.8202], ["N", 0.9942, 0.0248, 0.7067], ["N", 0.3248, 0.7215, 0.7998], ["O", 0.3633, 0.5379, 0.8236], ["O", 0.2793, 0.1219, 0.349], ["O", 0.6873, 0.7184, 0.4988], ["N", 0.1164, 0.4189, 0.2501], ["N", 0.3821, 0.8827, 0.5907], ["Al", 0.5829, 0.793, 0.7134], ["O", 0.2415, 0.1632, 0.6222], ["Al", 0.7442, 0.8702, 0.5295], ["O", 0.5387, 0.8814, 0.8408], ["N", 0.1401, 0.8377, 0.3782], ["N", 0.887, 0.4719, 0.2796], ["N", 0.3508, 0.4376, 0.4789], ["Al", 0.2306, 0.2023, 0.8483], ["Al", 0.3999, 0.704, 0.4333], ["Al", 0.3253, 0.9286, 0.647], ["O", 0.9028, 0.3862, 0.8962], ["O", 0.1324, 0.2972, 0.7302], ["N", 0.7438, 0.7805, 0.5873], ["N", 0.5952, 0.6899, 0.2282], ["N", 0.8816, 0.6693, 0.337], ["O", 0.5819, 0.9201, 0.35], ["Al", 0.3757, 0.2105, 0.405], ["N", 0.4509, 0.2783, 0.5456], ["Al", 0.2901, 0.9855, 0.3603], ["O", 0.0148, 0.9797, 0.6005], ["N", 0.8234, 0.7482, 0.7724], ["Al", 0.1312, 0.0368, 0.664], ["O", 0.394, 0.9847, 0.7785], ["Al", 0.2054, 0.3532, 0.2777], ["N", 0.7237, 0.1976, 0.3158], ["Al", 0.0458, 0.5207, 0.7426], ["N", 0.8759, 0.359, 0.5871], ["Al", 0.5623, 0.1835, 0.647], ["N", 0.7061, 0.5253, 0.7097], ["Al", 0.6636, 0.6007, 0.7573], ["N", 0.1212, 0.4352, 0.5226], ["O", 0.3807, 0.3411, 0.8553], ["O", 0.6432, 0.9174, 0.5692], ["Al", 0.8627, 0.8543, 0.7148], ["Al", 0.3706, 0.7393, 0.6179], ["O", 0.6527, 0.1186, 0.7626], ["Al", 0.6153, 0.3353, 0.5132], ["O", 0.1229, 0.6007, 0.4306], ["Al", 0.6959, 0.7095, 0.434], ["O", 0.9343, 0.1748, 0.584], ["O", 0.3245, 0.6579, 0.4927], ["N", 0.6295, 0.4113, 0.3334], ["N", 0.7045, 0.4855, 0.5591], ["Al", 0.1985, 0.4212, 0.6876], ["O", 0.3376, 0.4194, 0.6659], ["N", 0.1607, 0.8997, 0.6472], ["Al", 0.9084, 0.1221, 0.4516], ["Al", 0.9152, 0.6437, 0.2743], ["N", 0.151, 0.2164, 0.5406], ["N", 0.898, 0.5831, 0.8375], ["Al", 0.1654, 0.7646, 0.3168], ["Al", 0.0409, 0.8683, 0.237], ["Al", 0.4159, 0.8303, 0.3385], ["O", 0.6925, 0.5728, 0.4119], ["N", 0.0659, 0.4406, 0.803], ["O", 0.2462, 0.01, 0.5475], ["Al", 0.9903, 0.0008, 0.8414], ["O", 0.2651, 0.7634, 0.6729], ["N", 0.5401, 0.3236, 0.4507], ["N", 0.5861, 0.7078, 0.7675], ["Al", 0.935, 0.4437, 0.8362], ["Al", 0.7511, 0.2531, 0.4416], ["Al", 0.4795, 0.4181, 0.3205], ["Al", 0.279, 0.1715, 0.5575], ["Al", 0.7213, 0.7759, 0.8188], ["Al", 0.652, 0.413, 0.4036], ["Al", 0.0218, 0.7075, 0.513], ["N", 0.1847, 0.7821, 0.4945], ["Al", 0.2049, 0.9721, 0.8502], ["N", 0.8754, 0.75, 0.2349], ["Al", 0.8916, 0.8081, 0.6069], ["Al", 0.346, 0.2694, 0.6671], ["O", 0.3287, 0.9, 0.3149], ["N", 0.4992, 0.7246, 0.6519], ["Al", 0.6596, 0.8364, 0.6245], ["N", 0.9728, 0.766, 0.5618], ["O", 0.768, 0.3655, 0.3962], ["Al", 0.9803, 0.4383, 0.6399], ["Al", 0.7509, 0.3562, 0.3257], ["Al", 0.365, 0.1064, 0.7478], ["Al", 0.5137, 0.0105, 0.7347], ["Al", 0.1543, 0.5323, 0.3792], ["N", 0.9691, 0.5443, 0.5165], ["Al", 0.4781, 0.7141, 0.8187], ["O", 0.6895, 0.2794, 0.688], ["Al", 0.2023, 0.7707, 0.4251], ["Al", 0.8667, 0.6054, 0.6898], ["Al", 0.6656, 0.6226, 0.554], ["Al", 0.0439, 0.4735, 0.2957], ["N", 0.1347, 0.0562, 0.8856], ["N", 0.2179, 0.5564, 0.7246], ["O", 0.946, 0.3959, 0.7034], ["Al", 0.5914, 0.7709, 0.346], ["Al", 0.7285, 0.444, 0.8219], ["Al", 0.124, 0.1498, 0.7446], ["N", 0.8763, 0.0071, 0.5025], ["Al", 0.0956, 0.7331, 0.671], ["N", 0.5072, 0.306, 0.6505], ["N", 0.6037, 0.2784, 0.8522], ["O", 0.0558, 0.8861, 0.8166], ["O", 0.6459, 0.1035, 0.4176], ["N", 0.7456, 0.8434, 0.3163], ["O", 0.7362, 0.133, 0.8631], ["N", 0.8033, 0.3582, 0.7894], ["Al", 0.4213, 0.3368, 0.4866], ["O", 0.1354, 0.0174, 0.257], ["N", 0.3751, 0.4308, 0.275], ["Al", 0.3037, 0.5235, 0.5245], ["N", 0.2541, 0.1432, 0.7152], ["N", 0.4784, 0.9972, 0.502], ["Al", 0.0867, 0.3199, 0.5726], ["Al", 0.0311, 0.2758, 0.7838], ["O", 0.4027, 0.0734, 0.4068], ["O", 0.8857, 0.1745, 0.7555], ["O", 0.0344, 0.3838, 0.3561], ["H", 0.166, 0.4899, 0.2255], ["H", 0.7301, 0.1762, 0.2797], ["H", 0.594, 0.6276, 0.2029], ["H", 0.8619, 0.4224, 0.2468], ["H", 0.5949, 0.2632, 0.8895], ["H", 0.9066, 0.6162, 0.8731], ["H", 0.8613, 0.2955, 0.8986], ["H", 0.1264, 0.0487, 0.923]]}, "definitions": "The barrier for holes is the channel's valence edge less the insulator's, and that for electrons is the insulator's conduction edge less the channel's. By our own rule, the glass's valence edge passes over one filled level for every 20 anions, which in oxides usually puts it 0.2 to 0.7 eV under the highest, and with nitrogen can put it further. Its conduction edge passes over up to as many empty levels that are spread over fewer than ten atoms.", "run_times": ["r²SCAN and HSE06 on the channel in our DFT code, 2 runs (3 to 12 atoms): 17 to 235 s each on 16 vCPUs (AMD EPYC, Intel Xeon).", "melt, quench and vibrations of the glass with PET-MAD, 6 runs (132 atoms): 2,852 to 2,933 s each on 4 vCPUs (AMD EPYC).", "r²SCAN relaxation of the glass in our DFT code, 6 runs (132 atoms): 133 to 817 s each on 16 vCPUs (AMD EPYC, Intel Xeon).", "levels of the glass in our DFT code, once with HSE06 and twice with dielectric-dependent PBE0, 6 runs (132 atoms): 118 to 254 s each on 16 vCPUs (AMD EPYC, Intel Xeon).", "melt and quench of the film with PET-MAD, 16 runs (196 atoms): 1,277 to 6,641 s each on 4 vCPUs (AMD EPYC, Intel Xeon).", "relaxation of the sheet on the film with PET-MAD and D3, 16 runs (232 atoms): 444 to 1,303 s each on 4 vCPUs (AMD EPYC).", "r²SCAN+rVV10 relaxation of the stack in our DFT code, 16 runs (232 atoms): 84 to 193 s each on 16 vCPUs (AMD EPYC, Intel Xeon)."]}